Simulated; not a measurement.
{"series": "Responses to fields and strains: AlN with n In on cation sites, in a cell of 48 formula units, with the dopants in quasi-random arrangement 4, stress-free", "what_changes": "the number n", "about": "These values are gathered from the members' own records, and the series may have further members that aren't given here. A pair of members is compared in the methods that have both. The methods disagree on it if two put it in opposite orders, each by more than any stated margin, and it's otherwise too close to tell if one is within that margin. Signs are counted likewise. A percentage is null where the mean size is within the margin. Agreement between methods doesn't show that they're right.", "quantities": [{"quantity": "the wurtzite phase's static permittivity along c", "methods_and_checks": ["DFT, for one domain at 0 K, from structures that the learned potential PET-MAD proposed. Each functional has its own relaxations. Against measurements, the static permittivity of stress-free cells in r²SCAN+rVV10 had errors of −35 to +15% (9 values) in AlN and its alloys."], "members": [{"member": "n = 0 (Al48N48)", "r²SCAN+rVV10": 9.15, "r²SCAN": 9.17, "PBEsol": 9.79, "LDA": 9.53, "HSE06": 9.15}, {"member": "n = 4 (Al44In4N48)", "r²SCAN+rVV10": 9.45, "r²SCAN": 9.48, "PBEsol": 10.11, "LDA": 9.82, "HSE06": 9.41}, {"member": "n = 8 (Al40In8N48)", "r²SCAN+rVV10": 9.77, "r²SCAN": 9.81, "PBEsol": 10.43, "LDA": 10.11, "HSE06": 9.68}, {"member": "n = 12 (Al36In12N48)", "r²SCAN+rVV10": 10.13, "r²SCAN": 10.18, "PBEsol": 10.81, "LDA": 10.46, "HSE06": 9.98}], "agreement": {"margin": 0.05, "all methods": {"on_each_member's_sign": {"agree": 4, "disagree": 0}, "on_each_pair's_order": {"agree": 6, "disagree": 0}}, "r²SCAN against r²SCAN+rVV10": {"on_each_member's_sign": {"agree": 4, "disagree": 0}, "on_each_pair's_order": {"agree": 6, "disagree": 0}, "mean_difference": 0.035, "mean_absolute_difference_as_percent_of_the_mean_size": 0.4, "mean_absolute_difference_in_changes_between_members_as_percent_of_their_mean_size": 3.1}, "PBEsol against r²SCAN+rVV10": {"on_each_member's_sign": {"agree": 4, "disagree": 0}, "on_each_pair's_order": {"agree": 6, "disagree": 0}, "mean_difference": 0.66, "mean_absolute_difference_as_percent_of_the_mean_size": 6.9, "mean_absolute_difference_in_changes_between_members_as_percent_of_their_mean_size": 3.7}, "LDA against r²SCAN+rVV10": {"on_each_member's_sign": {"agree": 4, "disagree": 0}, "on_each_pair's_order": {"agree": 6, "disagree": 0}, "mean_difference": 0.355, "mean_absolute_difference_as_percent_of_the_mean_size": 3.7, "mean_absolute_difference_in_changes_between_members_as_percent_of_their_mean_size": 5.5}, "HSE06 against r²SCAN+rVV10": {"on_each_member's_sign": {"agree": 4, "disagree": 0}, "on_each_pair's_order": {"agree": 6, "disagree": 0}, "mean_difference": -0.07, "mean_absolute_difference_as_percent_of_the_mean_size": 0.7, "mean_absolute_difference_in_changes_between_members_as_percent_of_their_mean_size": 15.3}}}, {"quantity": "the wurtzite phase's e33, in C/m²", "methods_and_checks": ["DFT, for one domain at 0 K, from structures that the learned potential PET-MAD proposed. Each functional has its own relaxations. Against measurements, the constants e of stress-free cells in r²SCAN+rVV10 had errors of −13 to +24% (14 values) in AlN and its alloys."], "members": [{"member": "n = 0 (Al48N48)", "r²SCAN+rVV10": 1.51, "r²SCAN": 1.46, "PBEsol": 1.59, "LDA": 1.64, "HSE06": 1.53}, {"member": "n = 4 (Al44In4N48)", "r²SCAN+rVV10": 1.44, "r²SCAN": 1.39, "PBEsol": 1.49, "LDA": 1.55, "HSE06": 1.45}, {"member": "n = 8 (Al40In8N48)", "r²SCAN+rVV10": 1.38, "r²SCAN": 1.33, "PBEsol": 1.41, "LDA": 1.46, "HSE06": 1.38}, {"member": "n = 12 (Al36In12N48)", "r²SCAN+rVV10": 1.35, "r²SCAN": 1.29, "PBEsol": 1.36, "LDA": 1.41, "HSE06": 1.33}], "agreement": {"margin": 0.015, "all methods": {"on_each_member's_sign": {"agree": 4, "disagree": 0}, "on_each_pair's_order": {"agree": 6, "disagree": 0}}, "r²SCAN against r²SCAN+rVV10": {"on_each_member's_sign": {"agree": 4, "disagree": 0}, "on_each_pair's_order": {"agree": 6, "disagree": 0}, "mean_difference": -0.0525, "mean_absolute_difference_as_percent_of_the_mean_size": 3.7, "mean_absolute_difference_in_changes_between_members_as_percent_of_their_mean_size": 5.6}, "PBEsol against r²SCAN+rVV10": {"on_each_member's_sign": {"agree": 4, "disagree": 0}, "on_each_pair's_order": {"agree": 6, "disagree": 0}, "mean_difference": 0.0425, "mean_absolute_difference_as_percent_of_the_mean_size": 3.0, "mean_absolute_difference_in_changes_between_members_as_percent_of_their_mean_size": 42.6}, "LDA against r²SCAN+rVV10": {"on_each_member's_sign": {"agree": 4, "disagree": 0}, "on_each_pair's_order": {"agree": 6, "disagree": 0}, "mean_difference": 0.095, "mean_absolute_difference_as_percent_of_the_mean_size": 6.7, "mean_absolute_difference_in_changes_between_members_as_percent_of_their_mean_size": 44.4}, "HSE06 against r²SCAN+rVV10": {"on_each_member's_sign": {"agree": 4, "disagree": 0}, "on_each_pair's_order": {"agree": 6, "disagree": 0}, "mean_difference": 0.0025, "mean_absolute_difference_as_percent_of_the_mean_size": 0.9, "mean_absolute_difference_in_changes_between_members_as_percent_of_their_mean_size": 24.1}}}, {"quantity": "the wurtzite phase's d33 with its plane clamped, in pm/V", "methods_and_checks": ["DFT, for one domain at 0 K, from structures that the learned potential PET-MAD proposed. Each functional has its own relaxations. Against measurements, the constants d of stress-free cells in r²SCAN+rVV10 had errors of −22 to +28% (9 values) in AlN and its alloys."], "members": [{"member": "n = 0 (Al48N48)", "r²SCAN+rVV10": 3.92, "r²SCAN": 3.81, "PBEsol": 4.48, "LDA": 4.43, "HSE06": 4.02}, {"member": "n = 4 (Al44In4N48)", "r²SCAN+rVV10": 3.86, "r²SCAN": 3.75, "PBEsol": 4.31, "LDA": 4.27, "HSE06": 3.91}, {"member": "n = 8 (Al40In8N48)", "r²SCAN+rVV10": 3.86, "r²SCAN": 3.73, "PBEsol": 4.22, "LDA": 4.17, "HSE06": 3.86}, {"member": "n = 12 (Al36In12N48)", "r²SCAN+rVV10": 3.92, "r²SCAN": 3.78, "PBEsol": 4.2, "LDA": 4.14, "HSE06": 3.86}], "agreement": {"margin": 0.05, "all methods": {"on_each_member's_sign": {"agree": 4, "disagree": 0}, "on_each_pair's_order": {"agree": 2, "disagree": 1, "too_close_to_tell": 3}}, "r²SCAN against r²SCAN+rVV10": {"on_each_member's_sign": {"agree": 4, "disagree": 0}, "on_each_pair's_order": {"agree": 2, "disagree": 0, "too_close_to_tell": 4}, "mean_difference": -0.122, "mean_absolute_difference_as_percent_of_the_mean_size": 3.1, "mean_absolute_difference_in_changes_between_members_as_percent_of_their_mean_size": null}, "PBEsol against r²SCAN+rVV10": {"on_each_member's_sign": {"agree": 4, "disagree": 0}, "on_each_pair's_order": {"agree": 2, "disagree": 1, "too_close_to_tell": 3}, "mean_difference": 0.413, "mean_absolute_difference_as_percent_of_the_mean_size": 10.6, "mean_absolute_difference_in_changes_between_members_as_percent_of_their_mean_size": null}, "LDA against r²SCAN+rVV10": {"on_each_member's_sign": {"agree": 4, "disagree": 0}, "on_each_pair's_order": {"agree": 2, "disagree": 1, "too_close_to_tell": 3}, "mean_difference": 0.362, "mean_absolute_difference_as_percent_of_the_mean_size": 9.3, "mean_absolute_difference_in_changes_between_members_as_percent_of_their_mean_size": null}, "HSE06 against r²SCAN+rVV10": {"on_each_member's_sign": {"agree": 4, "disagree": 0}, "on_each_pair's_order": {"agree": 2, "disagree": 0, "too_close_to_tell": 4}, "mean_difference": 0.0225, "mean_absolute_difference_as_percent_of_the_mean_size": 1.3, "mean_absolute_difference_in_changes_between_members_as_percent_of_their_mean_size": null}}}, {"quantity": "the wurtzite phase's thickness coupling kt², in %", "methods_and_checks": ["DFT, for one domain at 0 K, from structures that the learned potential PET-MAD proposed. Each functional has its own relaxations. Against measurements, the coupling of stress-free cells in r²SCAN+rVV10 had errors of −4 to +94% (7 values) in AlN and its alloys."], "members": [{"member": "n = 0 (Al48N48)", "r²SCAN+rVV10": 6.8, "r²SCAN": 6.4, "PBEsol": 7.6, "LDA": 7.9, "HSE06": 7.1}, {"member": "n = 4 (Al44In4N48)", "r²SCAN+rVV10": 6.2, "r²SCAN": 5.9, "PBEsol": 6.7, "LDA": 7.1, "HSE06": 6.4}, {"member": "n = 8 (Al40In8N48)", "r²SCAN+rVV10": 5.8, "r²SCAN": 5.4, "PBEsol": 6.0, "LDA": 6.4, "HSE06": 5.8}, {"member": "n = 12 (Al36In12N48)", "r²SCAN+rVV10": 5.6, "r²SCAN": 5.2, "PBEsol": 5.6, "LDA": 5.9, "HSE06": 5.5}], "agreement": {"margin": 0.15, "all methods": {"on_each_member's_sign": {"agree": 4, "disagree": 0}, "on_each_pair's_order": {"agree": 6, "disagree": 0}}, "r²SCAN against r²SCAN+rVV10": {"on_each_member's_sign": {"agree": 4, "disagree": 0}, "on_each_pair's_order": {"agree": 6, "disagree": 0}, "mean_difference": -0.375, "mean_absolute_difference_as_percent_of_the_mean_size": 6.1, "mean_absolute_difference_in_changes_between_members_as_percent_of_their_mean_size": 7.5}, "PBEsol against r²SCAN+rVV10": {"on_each_member's_sign": {"agree": 4, "disagree": 0}, "on_each_pair's_order": {"agree": 6, "disagree": 0}, "mean_difference": 0.375, "mean_absolute_difference_as_percent_of_the_mean_size": 6.1, "mean_absolute_difference_in_changes_between_members_as_percent_of_their_mean_size": 67.5}, "LDA against r²SCAN+rVV10": {"on_each_member's_sign": {"agree": 4, "disagree": 0}, "on_each_pair's_order": {"agree": 6, "disagree": 0}, "mean_difference": 0.725, "mean_absolute_difference_as_percent_of_the_mean_size": 11.9, "mean_absolute_difference_in_changes_between_members_as_percent_of_their_mean_size": 67.5}, "HSE06 against r²SCAN+rVV10": {"on_each_member's_sign": {"agree": 4, "disagree": 0}, "on_each_pair's_order": {"agree": 6, "disagree": 0}, "mean_difference": 0.1, "mean_absolute_difference_as_percent_of_the_mean_size": 2.5, "mean_absolute_difference_in_changes_between_members_as_percent_of_their_mean_size": 35.0}}}, {"quantity": "the wurtzite phase's C33, in GPa", "methods_and_checks": ["DFT, for one domain at 0 K, from structures that the learned potential PET-MAD proposed. Each functional has its own relaxations. Against measurements, the stiffness of stress-free cells in r²SCAN+rVV10 had errors of −16 to +14% (19 values) in AlN and its alloys."], "members": [{"member": "n = 0 (Al48N48)", "r²SCAN+rVV10": 384.0, "r²SCAN": 384.0, "PBEsol": 354.0, "LDA": 371.0, "HSE06": 381.0}, {"member": "n = 4 (Al44In4N48)", "r²SCAN+rVV10": 372.0, "r²SCAN": 371.0, "PBEsol": 345.0, "LDA": 362.0, "HSE06": 370.0}, {"member": "n = 8 (Al40In8N48)", "r²SCAN+rVV10": 357.0, "r²SCAN": 356.0, "PBEsol": 334.0, "LDA": 351.0, "HSE06": 357.0}, {"member": "n = 12 (Al36In12N48)", "r²SCAN+rVV10": 344.0, "r²SCAN": 342.0, "PBEsol": 323.0, "LDA": 341.0, "HSE06": 345.0}], "agreement": {"margin": 1.5, "all methods": {"on_each_member's_sign": {"agree": 4, "disagree": 0}, "on_each_pair's_order": {"agree": 6, "disagree": 0}}, "r²SCAN against r²SCAN+rVV10": {"on_each_member's_sign": {"agree": 4, "disagree": 0}, "on_each_pair's_order": {"agree": 6, "disagree": 0}, "mean_difference": -1.0, "mean_absolute_difference_as_percent_of_the_mean_size": 0.3, "mean_absolute_difference_in_changes_between_members_as_percent_of_their_mean_size": 4.4}, "PBEsol against r²SCAN+rVV10": {"on_each_member's_sign": {"agree": 4, "disagree": 0}, "on_each_pair's_order": {"agree": 6, "disagree": 0}, "mean_difference": -25.2, "mean_absolute_difference_as_percent_of_the_mean_size": 6.9, "mean_absolute_difference_in_changes_between_members_as_percent_of_their_mean_size": 23.0}, "LDA against r²SCAN+rVV10": {"on_each_member's_sign": {"agree": 4, "disagree": 0}, "on_each_pair's_order": {"agree": 6, "disagree": 0}, "mean_difference": -8.0, "mean_absolute_difference_as_percent_of_the_mean_size": 2.2, "mean_absolute_difference_in_changes_between_members_as_percent_of_their_mean_size": 25.2}, "HSE06 against r²SCAN+rVV10": {"on_each_member's_sign": {"agree": 4, "disagree": 0}, "on_each_pair's_order": {"agree": 6, "disagree": 0}, "mean_difference": -1.0, "mean_absolute_difference_as_percent_of_the_mean_size": 0.4, "mean_absolute_difference_in_changes_between_members_as_percent_of_their_mean_size": 10.4}}}]}